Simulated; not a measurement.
{"formula": "RhCu3", "space_group": "Pm-3m", "property": "orbital make-up of the electronic states", "method": {"name": "r²SCAN, with Löwdin's projections of the states", "program": "our DFT code", "known_error": "In our tests on 61 crystals, our DFT code and VASP agreed within 0.05 eV on a centre and 1 point on a share nine times in ten, but another choice of orbitals often changes a share by 10 to 60% of itself, and typically moves a centre by 0.1 eV, or by 0.3 for an early metal's d and 0.7 for a metal's p."}, "notes": ["Our DFT code projects the states on free atoms' orbitals, made orthogonal by Löwdin's method, and our own script averages over energy, so counts and shares are approximate.", "A shell's centre is the mean energy of the middle 80% of its filled states, over all its element's atoms, and its marks are the means around their 10% and 90% points. Its count includes its share of the bonds, so a formally empty shell has one too.", "Energies are from the Fermi level, and states are counted down to −12 eV. A shell may have gaps between its marks, so its centre is a mean and needn't be a level. Weight in a distant band can pull a mark far out, and the centre too.", "Densities of states are of both spins, and are converged to about 5%, except beside narrow peaks and in dips. Those at the Fermi level are averaged over about 0.1 eV, so beside a steep edge they take in its tail.", "The rest of the states lies in shells that aren't named, such as most elements' outer s, or in no orbital, as between the atoms. Most metals' empty p shells aren't projected on, so their neighbours' counts and shares take in part of that weight."], "structure": {"cell": {"a": 3.647}, "sites": [["Rh", "1a", 0, 0, 0], ["Cu", "3c", 0, 0.5, 0.5]], "relaxed_in": "r²SCAN", "starting_structure": "a calculated one from the Open Quantum Materials Database"}, "values": {"filled_shells": {"Rh 4d": {"electrons_per_atom": 8.6, "centre_eV": -2.2, "lower_mark_eV": -4.7, "upper_mark_eV": -0.5}, "Cu 3d": {"electrons_per_atom": 9.7, "centre_eV": -2.63, "lower_mark_eV": -4.2, "upper_mark_eV": -1.1}}, "states_at_the_fermi_level_per_eV_per_atom": 0.72, "mean_states_per_eV_per_atom_in_ranges_from_the_fermi_level": {"−1.5 to 0 eV": 1.54, "−0.3 to 0 eV": 0.69, "0 to 0.3 eV": 0.7, "0 to 1.5 eV": 0.32}, "shares_at_the_fermi_level_percent": {"Rh 4d": 47, "Cu 3d": 32, "the rest": 21}, "states_at_the_fermi_level_per_eV_per_atom_of_its_element": {"Rh 4d": 1.36, "Cu 3d": 0.31}}, "ground_state": {"method": "r²SCAN", "program": "our DFT code", "energy_above_hull_meV_per_atom": 41, "magnetic_order": "none"}, "notes_on_the_results": {"notes": ["Within 1.5 eV of the Fermi level the density of states, per eV and atom and averaged over about 0.1 eV, is highest (2.71) at −0.95 eV. It stays above half of that from −1.13 to −0.43 eV. Within 1.5 eV of the Fermi level it is lowest (0.16) at the upper end of that range.", "The remaining notes are on the crystal's structure and ground state.", "Another structure of this formula, one from Alexandria in space group Pnma, lies 31 meV per atom below the crystal."]}, "run_times": {"this_property": ["Our DFT code, r²SCAN single point with density of states (4 atoms, 10×10×10 k-mesh, 18×18×18 k-mesh for the density of states): 22 s on 4 vCPUs (Intel Xeon)."]}}